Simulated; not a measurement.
{"material": "amorphous SiO₂/largely crystalline HfO₂ with an oxide layer of 50% Ca and 50% U", "family": "dipole layers between amorphous silica and largely crystalline hafnia", "design": {"dopant": "U", "codopant": "Ca", "share": 50}, "added_cations_1e14_per_cm2": {"Ca": 3.63, "U": 3.63}, "method": "Learned potentials made this structure. NEP89 quenched the two films, and PET-MAD relaxed them, and then, with every mass set to 25 u, melted the middle of the stack at 5000 K, held it at 3200 K for 4.5 ps, cooled it to 1400 K in 9 ps and then to 100 K, and relaxed it. r²SCAN at 500 eV (PAW, Γ point, dipole correction) then relaxed it for up to 12 steps, towards 0.12 eV/Å. Atoms tagged 0 stayed where the potentials put them, and those tagged 2 moved as one body. The undoped stacks' and crystalline oxides' values were calculated beforehand in the DFT code, with the same PAW files. A threshold shift is the vacuum step of a blank, which is the same stack with a layer of HfO₂, less this stack's.", "check_against_measurements": "This method missed its check: for six elements, differences between mean shifts were 0.32 V off, where 0.25 was allowed and predicting no change gives 0.44. That supports a large change's direction, and not its size. The other quantities are unchecked. No measured shift was compared for Ca. No measured shift was compared for U.", "limits": "There is no silicon channel, gate metal or fixed charge, and the layer was put at the interface by hand. The potentials have no explicit long-range electrostatics. PET-MAD's energies favour large dipoles more than r²SCAN's do, so it probably exaggerates differences between layers. The slab's free faces can set its gap. The melt's height is fixed by an assumed volume for each oxide, which the added thickness mostly repeats.", "note": "This is one small glass. Its step scatters from glass to glass by 0.6 to 1.2 V, depending on the layer, so only the mean of many is a prediction. A state's shares are as the DFT code divides it among the atoms, and another division would give other shares.", "zero_of_the_shifts": "The blank only adds HfO₂ to HfO₂, which should shift nothing, yet its vacuum step lies 0.26 ± 0.05 V from that of the stack with no layer, for an unknown cause. So the zero of these shifts is unsure by about that much, and those from the blank were mostly more negative than the measured ones.", "threshold_shift_of_all_cells_V": {"mean": -0.321, "standard_error": 0.074, "cells": 124, "mean_from_the_stack_with_no_layer": -0.041}, "r2SCAN": {"vacuum_step_hafnia_less_silica_eV": -2.332, "slab_gap_eV": 0.873, "highest_filled_state_shares": {"O": 0.93, "Si": 0.04, "Hf": 0.0, "U": 0.02, "Ca": 0.02}, "lowest_empty_state_shares": {"O": 0.12, "Si": 0.0, "Hf": 0.0, "U": 0.87, "Ca": 0.0}, "threshold_shift_V": 0.642, "largest_force_left_eV_per_angstrom": 0.116, "dopants": {"Ca": {"effective_coordination_number": 4.13, "oxygen_bond_angstrom": 2.267, "share_of_its_oxygens_on_Si": 0.8, "share_of_its_oxygens_on_Hf": 0.2}, "U": {"effective_coordination_number": 4.75, "oxygen_bond_angstrom": 2.049, "share_of_its_oxygens_on_Si": 0.43, "share_of_its_oxygens_on_Hf": 0.57}}, "Si_O_Si_bridges": 39, "oxygens_on_one_Si": 19, "O_O_bonds": 0}, "structure_from_the_learned_potentials": {"cell_angstrom": [10.5, 10.5, 30.0], "elements": "O O O O O O O O O Si O O Si Si O Si Si Si O O O O O O O Si O O O O O Si O O O O O O O O O O Si Si Si O Si O O O Si O O O Si Si O O Si Si Si O Si O Si Si O O Si O Si Si O Hf O O O O O O O Hf Hf O O O Hf Hf O Hf O O O Hf Hf O Hf O O O Hf O O O O O O Hf O O O O Hf O O Hf O Hf Hf O O O O Hf O Hf O O O O O Hf O Hf Hf O Hf Hf O Hf O Hf O O U O O O U Ca O O Ca Ca O O O O O U O Ca O O O U O O", "tags": "100100010010101110101101110110001101111000110010000000101110111110110000222121121221112121122211111112121211212221111122122112111222221221222122111111111111111111111111", "positions_angstrom": [[1.286, 8.659, 14.968], [7.977, 2.748, 7.102], [0.426, 9.484, 7.684], [1.042, 0.447, 12.754], [2.584, 2.646, 5.974], [4.185, 0.449, 6.436], [9.515, 9.741, 5.498], [1.518, 5.722, 10.052], [2.039, 4.202, 8.001], [7.746, 1.691, 8.298], [8.519, 8.263, 11.987], [6.371, 1.012, 7.841], [1.895, 0.883, 9.66], [0.568, 9.525, 6.058], [5.905, 4.661, 13.79], [5.26, 4.87, 9.918], [1.375, 5.783, 11.673], [9.56, 9.828, 8.472], [0.511, 1.456, 10.32], [1.297, 8.131, 5.56], [8.529, 6.274, 10.268], [2.304, 9.955, 10.162], [8.597, 4.931, 5.86], [10.345, 6.235, 12.118], [7.718, 2.17, 9.882], [10.334, 8.904, 15.615], [0.085, 3.268, 6.472], [5.746, 7.375, 13.234], [5.594, 5.744, 11.242], [8.351, 9.051, 7.717], [9.152, 0.88, 8.302], [5.559, 10.349, 7.094], [3.836, 2.026, 12.554], [7.824, 5.874, 12.723], [2.138, 6.81, 7.736], [9.086, 8.983, 14.697], [9.645, 9.315, 9.981], [2.75, 2.116, 10.379], [9.493, 2.832, 12.003], [9.245, 4.48, 8.444], [2.243, 1.184, 8.127], [7.773, 6.522, 7.812], [8.849, 6.694, 11.777], [5.223, 8.859, 12.81], [9.147, 3.828, 6.936], [1.614, 5.299, 5.678], [4.252, 2.041, 10.994], [8.038, 7.598, 5.475], [1.598, 0.23, 5.725], [6.657, 4.666, 9.071], [1.607, 3.85, 6.482], [4.051, 5.562, 8.994], [10.165, 6.702, 6.84], [6.602, 9.758, 5.954], [8.184, 1.998, 11.444], [1.216, 6.734, 6.401], [8.37, 2.255, 15.223], [3.804, 9.044, 13.613], [5.412, 9.735, 9.951], [2.69, 1.112, 6.557], [6.126, 5.875, 12.788], [2.408, 6.746, 12.318], [8.387, 9.512, 10.986], [4.803, 8.826, 11.175], [10.108, 2.09, 19.064], [8.066, 5.465, 8.992], [4.916, 3.392, 10.437], [8.592, 0.411, 11.77], [8.619, 6.443, 6.439], [5.19, 9.317, 8.326], [2.451, 5.576, 8.749], [8.099, 9.102, 6.105], [5.5, 3.963, 22.708], [4.03, 7.464, 24.095], [2.735, 2.217, 24.47], [1.558, 5.765, 20.974], [5.177, 9.213, 24.521], [7.022, 5.634, 20.84], [9.158, 6.277, 19.285], [8.03, 3.965, 22.518], [0.267, 2.581, 17.414], [6.617, 5.713, 22.999], [1.366, 2.217, 22.995], [9.384, 1.858, 20.587], [1.933, 2.292, 20.864], [4.495, 3.576, 19.649], [1.367, 9.215, 22.993], [3.143, 5.43, 17.019], [10.428, 2.213, 24.522], [2.569, 0.445, 20.243], [3.86, 6.822, 18.5], [2.736, 9.218, 24.468], [2.734, 5.72, 24.469], [4.03, 0.464, 24.098], [8.142, 3.732, 20.419], [3.475, 1.154, 18.612], [2.72, 4.153, 20.43], [6.45, 7.411, 18.965], [1.453, 9.22, 20.701], [1.065, 2.458, 14.514], [3.241, 8.71, 15.475], [2.78, 7.465, 22.511], [3.891, 9.199, 20.064], [5.175, 5.713, 24.52], [1.134, 7.23, 18.926], [7.985, 5.716, 24.474], [4.7, 9.2, 16.778], [4.61, 2.64, 17.838], [0.25, 3.966, 22.709], [6.056, 2.278, 16.558], [0.251, 7.466, 22.708], [10.429, 9.215, 24.521], [9.281, 7.465, 24.101], [8.684, 1.503, 18.347], [0.006, 10.324, 16.54], [5.472, 5.488, 19.242], [6.345, 0.215, 18.841], [5.261, 9.095, 18.598], [4.029, 3.963, 24.099], [8.03, 0.465, 22.516], [6.907, 9.212, 20.921], [7.986, 2.217, 24.475], [8.032, 7.464, 22.516], [7.92, 2.854, 16.99], [4.974, 4.733, 17.412], [6.618, 2.216, 23.0], [4.117, 5.814, 20.736], [8.867, 4.683, 16.768], [1.035, 5.398, 16.38], [2.78, 0.466, 22.512], [5.502, 0.466, 22.708], [9.283, 0.464, 24.099], [0.252, 0.465, 22.704], [1.365, 5.717, 22.995], [2.764, 7.334, 20.263], [5.177, 2.214, 24.525], [6.618, 9.215, 22.998], [7.748, 0.504, 20.226], [5.504, 7.464, 22.707], [9.28, 3.964, 24.102], [7.986, 9.218, 24.473], [7.892, 7.514, 20.363], [2.778, 3.966, 22.514], [10.427, 5.716, 24.523], [0.371, 9.163, 18.537], [3.374, 6.785, 15.678], [6.167, 10.056, 13.217], [2.83, 0.502, 15.535], [1.17, 2.209, 12.276], [5.397, 2.503, 14.044], [9.099, 9.172, 19.594], [9.912, 3.756, 19.314], [8.02, 0.238, 14.08], [2.122, 8.9, 12.06], [10.115, 7.846, 16.928], [6.857, 2.211, 20.884], [1.455, 4.158, 12.131], [7.048, 3.972, 18.785], [0.746, 0.832, 19.107], [1.542, 1.589, 16.304], [7.032, 9.589, 10.133], [8.418, 3.916, 13.747], [2.067, 9.342, 17.777], [1.994, 4.705, 18.629], [7.078, 2.373, 12.544], [10.36, 5.616, 17.837], [5.013, 0.774, 10.316], [3.119, 3.187, 16.594]]}, "structure_after_r2SCAN": {"cell_angstrom": [10.5, 10.5, 30.0], "elements": "O O O O O O O O O Si O O Si Si O Si Si Si O O O O O O O Si O O O O O Si O O O O O O O O O O Si Si Si O Si O O O Si O O O Si Si O O Si Si Si O Si O Si Si O O Si O Si Si O Hf O O O O O O O Hf Hf O O O Hf Hf O Hf O O O Hf Hf O Hf O O O Hf O O O O O O Hf O O O O Hf O O Hf O Hf Hf O O O O Hf O Hf O O O O O Hf O Hf Hf O Hf Hf O Hf O Hf O O U O O O U Ca O O Ca Ca O O O O O U O Ca O O O U O O", "tags": "100100010010101110101101110110001101111000110010000000101110111110110000222121121221112121122211111112121211212221111122122112111222221221222122111111111111111111111111", "positions_angstrom": [[1.029, 8.548, 15.085], [7.977, 2.748, 7.102], [0.426, 9.484, 7.684], [1.215, 0.309, 12.696], [2.584, 2.646, 5.974], [4.185, 0.449, 6.436], [9.515, 9.741, 5.498], [1.532, 5.694, 10.075], [2.039, 4.202, 8.001], [7.746, 1.691, 8.298], [8.568, 8.217, 11.973], [6.371, 1.012, 7.841], [1.914, 0.798, 9.627], [0.568, 9.525, 6.058], [5.886, 4.666, 13.806], [5.252, 4.852, 9.901], [1.354, 5.667, 11.696], [9.56, 9.828, 8.472], [0.522, 1.31, 10.345], [1.297, 8.131, 5.56], [8.525, 6.26, 10.272], [2.374, 9.856, 10.009], [8.597, 4.931, 5.86], [10.305, 6.081, 12.135], [7.72, 2.171, 9.875], [10.025, 8.853, 15.544], [0.085, 3.268, 6.472], [5.702, 7.361, 13.226], [5.572, 5.705, 11.245], [8.351, 9.051, 7.717], [9.152, 0.88, 8.302], [5.559, 10.349, 7.094], [3.808, 2.019, 12.542], [7.791, 5.858, 12.726], [2.138, 6.81, 7.736], [8.882, 8.967, 14.514], [9.653, 9.294, 9.975], [2.728, 2.023, 10.395], [9.536, 2.752, 11.99], [9.245, 4.48, 8.444], [2.243, 1.184, 8.127], [7.773, 6.522, 7.812], [8.842, 6.643, 11.783], [5.153, 8.825, 12.779], [9.147, 3.828, 6.936], [1.614, 5.299, 5.678], [4.245, 2.016, 10.984], [8.038, 7.598, 5.475], [1.598, 0.23, 5.725], [6.657, 4.666, 9.071], [1.607, 3.85, 6.482], [4.051, 5.562, 8.994], [10.165, 6.702, 6.84], [6.602, 9.758, 5.954], [8.195, 1.967, 11.416], [1.216, 6.734, 6.401], [8.008, 2.277, 15.163], [3.694, 8.986, 13.531], [5.402, 9.706, 9.944], [2.69, 1.112, 6.557], [6.098, 5.86, 12.785], [2.35, 6.637, 12.394], [8.389, 9.458, 10.974], [4.755, 8.776, 11.145], [9.55, 2.127, 18.933], [8.066, 5.465, 8.992], [4.871, 3.369, 10.394], [8.566, 0.371, 11.749], [8.619, 6.443, 6.439], [5.19, 9.317, 8.326], [2.451, 5.576, 8.749], [8.099, 9.102, 6.105], [4.884, 4.03, 22.529], [3.415, 7.531, 23.916], [2.119, 2.284, 24.291], [0.966, 5.808, 20.781], [4.561, 9.28, 24.342], [6.425, 5.688, 20.664], [8.621, 6.356, 19.181], [7.414, 4.032, 22.339], [-0.121, 2.523, 17.387], [6.001, 5.78, 22.82], [0.75, 2.283, 22.816], [8.772, 1.984, 20.451], [1.328, 2.339, 20.671], [3.93, 3.62, 19.548], [0.752, 9.282, 22.814], [2.658, 5.38, 16.822], [9.813, 2.28, 24.343], [1.953, 0.456, 20.05], [3.263, 6.784, 18.369], [2.12, 9.285, 24.289], [2.118, 5.786, 24.29], [3.415, 0.53, 23.919], [7.57, 3.832, 20.26], [2.775, 1.305, 18.388], [2.137, 4.178, 20.26], [5.868, 7.462, 18.826], [0.846, 9.222, 20.608], [0.727, 2.241, 14.542], [3.001, 8.625, 15.327], [2.165, 7.532, 22.332], [3.334, 9.27, 19.991], [4.56, 5.78, 24.342], [0.612, 7.266, 18.76], [7.369, 5.783, 24.295], [4.231, 9.169, 16.809], [4.258, 2.638, 17.791], [-0.366, 4.033, 22.53], [5.633, 2.374, 16.388], [-0.364, 7.533, 22.529], [9.813, 9.282, 24.342], [8.666, 7.532, 23.922], [8.147, 1.501, 18.2], [-0.367, 10.271, 16.482], [4.875, 5.554, 19.113], [5.601, 0.554, 18.743], [4.786, 9.23, 18.628], [3.414, 4.03, 23.92], [7.415, 0.532, 22.337], [6.254, 9.308, 20.666], [7.371, 2.284, 24.296], [7.416, 7.531, 22.337], [7.469, 2.93, 16.868], [4.473, 4.718, 17.315], [6.002, 2.282, 22.822], [3.54, 5.859, 20.63], [8.471, 4.738, 16.594], [0.558, 5.517, 16.212], [2.164, 0.532, 22.333], [4.887, 0.532, 22.53], [8.667, 0.531, 23.92], [-0.364, 0.532, 22.526], [0.75, 5.784, 22.816], [2.212, 7.366, 20.127], [4.561, 2.281, 24.346], [6.003, 9.282, 22.819], [7.15, 0.631, 20.068], [4.889, 7.531, 22.528], [8.665, 4.031, 23.923], [7.37, 9.284, 24.294], [7.32, 7.557, 20.189], [2.162, 4.032, 22.335], [9.812, 5.782, 24.344], [-0.23, 9.186, 18.494], [3.132, 6.705, 15.521], [6.053, 10.047, 13.197], [2.526, 0.419, 15.557], [1.183, 2.085, 12.253], [5.384, 2.531, 14.002], [8.454, 9.242, 19.443], [9.308, 3.806, 19.098], [7.89, 0.294, 14.004], [2.182, 8.748, 11.809], [9.59, 7.843, 16.841], [6.27, 2.315, 20.729], [1.455, 4.055, 12.154], [6.471, 3.95, 18.62], [0.066, 0.794, 19.126], [1.267, 1.513, 16.358], [7.015, 9.512, 10.159], [8.459, 3.914, 13.735], [1.564, 9.537, 18.062], [1.404, 4.73, 18.443], [7.098, 2.372, 12.506], [9.905, 5.649, 17.724], [5.028, 0.745, 10.344], [2.716, 3.161, 16.488]]}, "run_times": ["melt and quench of 2 cells with the learned potential PET-MAD, 64 runs (168 atoms): 3,967 to 7,503 s each on 4 vCPUs (AMD EPYC).", "r²SCAN relaxation, 128 runs (168 atoms): 435 to 2,648 s each on 16 vCPUs (AMD EPYC, Intel Xeon).", "HSE06 single point, 4 runs (168 atoms): 721 to 2,052 s each on 16 vCPUs (AMD EPYC, Intel Xeon)."]}